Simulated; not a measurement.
{"formula": "KBeMnS3", "space_group": "Cmcm", "property": "electric field gradients and quadrupole couplings", "method": {"name": "r²SCAN", "program": "dft", "known_error": "In our tests on 74 crystals, none a known magnet or with a U, 83 quadrupole couplings lay typically 10% from the measured ones, but small ones can be far off, and in four salts with nearly degenerate d orbitals Fe's Mössbauer splittings were mostly 1.6 to 3 times too large."}, "notes": ["The gradients are for atoms at rest. Vzz is the tensor's principal value of largest size. A coupling is the size of eQVzz/h, for the isotope's tabulated quadrupole moment Q (Stone, IAEA, INDC(NDS)-0833, 2021). A site's number counts its element's sites in the structure's order.", "The gradients are those of the magnetic state, whose order, uneven filling of the orbitals or slight distortion can give a site a gradient or an asymmetry that the structure's symmetry forbids. Where it makes a site's atoms differ, the largest is given. An NQR line leaves out the hyperfine field of that order, which would split it.", "The remaining notes are on the crystal's structure and ground state.", "r²SCAN can choose the wrong magnetic order, or give one to a crystal that really has none."], "caution": "The crystal's structure or ground state is in some doubt; see the notes after the results.", "structure": {"cell": {"a": 3.5, "b": 13.92, "c": 10.023}, "sites": [["K", "4c", 0, 0.2532, 0.25], ["Be", "4c", 0, 0.5218, 0.25], ["Mn", "4a", 0, 0, 0], ["S", "4c", 0, 0.9371, 0.25], ["S", "8f", 0, 0.3952, 0.5705]], "relaxed_in": "r²SCAN", "starting_structure": "a calculated one from the Open Quantum Materials Database"}, "values": {"sites": {"K": {"Vzz_1e21_V_per_m2": -1.92, "asymmetry": 0.32, "isotope": "39K", "quadrupole_coupling_size_MHz": 2.79, "highest_NQR_line_MHz": 1.42}, "Be": {"Vzz_1e21_V_per_m2": -0.087, "asymmetry": 0.02, "isotope": "9Be", "quadrupole_coupling_size_MHz": 0.111, "highest_NQR_line_MHz": 0.055}, "Mn": {"Vzz_1e21_V_per_m2": -1.69, "asymmetry": 0.51, "Vzz_axis": "towards a neighbouring S", "isotope": "55Mn", "quadrupole_coupling_size_MHz": 13.5, "highest_NQR_line_MHz": 3.86}, "S1": {"Vzz_1e21_V_per_m2": -3.38, "asymmetry": 0.21, "isotope": "33S", "quadrupole_coupling_size_MHz": 5.67, "highest_NQR_line_MHz": 2.85}, "S2": {"Vzz_1e21_V_per_m2": -3.58, "asymmetry": 0.26, "isotope": "33S", "quadrupole_coupling_size_MHz": 6.01, "highest_NQR_line_MHz": 3.04}}}, "ground_state": {"method": "r²SCAN", "program": "dft", "energy_above_hull_meV_per_atom": 13, "magnetic_order": "antiferromagnetic"}, "notes_on_the_results": {"notes": ["By Löwdin's projections, Mn's d orbitals hold 5.33 electrons, and dxy + dx²−y² − (dxz + dyz)/2 − dz² is −0.23, with z along the axis of Vzz. These counts move charge from anions to cations, so they compare only between sites with like neighbours, and to about 0.03 electron. A positive imbalance makes Vzz more positive, but uneven p orbitals, which aren't counted, often outweigh it.", "The remaining notes are on the crystal's structure and ground state.", "Without a U, the gap in r²SCAN of a compound with moments on an open d shell can be several times too narrow."]}, "run_times": {"this_property": ["r²SCAN single point with electric field gradients (24 atoms, 96 k-points, spin-polarised): 34 s on 16 vCPUs (Intel Xeon).", "r²SCAN single point (24 atoms, 96 k-points, spin-polarised): 42 s on 16 vCPUs (Intel Xeon).", "Together these used 20 vCPU-minutes."]}}